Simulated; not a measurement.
{"material": "amorphous SiO₂/largely crystalline HfO₂ with an oxide layer of 50% Po and 50% Y, at 3.6×10¹⁴ cations/cm²", "family": "thinner and thicker dipole layers between amorphous silica and largely crystalline hafnia", "design": {"dopant": "Y", "codopant": "Po", "share": 50, "cations": 4}, "added_cations_1e14_per_cm2": {"Po": 1.81, "Y": 1.81}, "method": "Learned potentials made this structure. NEP89 quenched the two films, and PET-MAD relaxed them, and then, with every mass set to 25 u, melted the middle of the stack at 5000 K, held it at 3200 K for 4.5 ps, cooled it to 1400 K in 9 ps and then to 100 K, and relaxed it. r²SCAN at 500 eV (PAW, Γ point, dipole correction) then relaxed it for up to 12 steps, towards 0.12 eV/Å. Atoms tagged 0 stayed where the potentials put them, and those tagged 2 moved as one body. The undoped stacks' and crystalline oxides' values were calculated beforehand in the DFT code, with the same PAW files. A threshold shift is the vacuum step of a blank, which is the same stack with a layer of HfO₂, less this stack's. The blank's layer has as many cations as this one. What HSE06 adds to the blank is taken from a blank with eight. No cell was tested for whether bonds still join the silica to the hafnia.", "check_against_measurements": "At this dose the method failed its check. With La, Al and Y, mean shifts from the blank were 0.165 V off, where predicting no shift gives 0.166, though the three came out in the measured order. From the stack with no layer, which wasn't the check's zero, they were 0.05 V off. The measured values were interpolated or scaled from other doses, and the other elements and quantities are unchecked at this one. No measured shift was compared for Po. Measured with Y alone, in other stacks: −0.14 V for 0.1 nm of its oxide, and −0.22 V for 0.7 nm (Zheng et al., IEEE Transactions on Electron Devices, 2022).", "limits": "There is no silicon channel, gate metal or fixed charge, and the layer was put at the interface by hand. The potentials have no explicit long-range electrostatics. PET-MAD's energies favour large dipoles more than r²SCAN's do, so it probably exaggerates differences between layers. The slab's free faces can set its gap. The melt's height is fixed by an assumed volume for each oxide, which the added thickness mostly repeats.", "note": "This is one small glass. Its step scatters from glass to glass by 0.6 to 1.2 V, depending on the layer, so only the mean of many is a prediction. A state's shares are as the DFT code divides it among the atoms, and another division would give other shares.", "zero_of_the_shifts": "The blank only adds HfO₂ to HfO₂, which should shift nothing, yet its vacuum step lies 0.21 ± 0.05 V from that of the stack with no layer, for an unknown cause. So the zero of these shifts is unsure by about that much, and those from the blank were mostly more negative than the measured ones.", "threshold_shift_of_all_cells_V": {"mean": -0.517, "standard_error": 0.073, "cells": 127, "mean_from_the_stack_with_no_layer": -0.297}, "r2SCAN": {"vacuum_step_hafnia_less_silica_eV": -0.875, "slab_gap_eV": 3.455, "highest_filled_state_shares": {"O": 0.95, "Si": 0.03, "Hf": 0.01, "Y": 0.01, "Po": 0.0}, "lowest_empty_state_shares": {"O": 0.48, "Si": 0.04, "Hf": 0.02, "Y": 0.0, "Po": 0.45}, "threshold_shift_V": -0.792, "largest_force_left_eV_per_angstrom": 0.078, "dopants": {"Po": {"effective_coordination_number": 3.13, "oxygen_bond_angstrom": 2.019, "share_of_its_oxygens_on_Si": 0.33, "share_of_its_oxygens_on_Hf": 0.5}, "Y": {"effective_coordination_number": 4.98, "oxygen_bond_angstrom": 2.265, "share_of_its_oxygens_on_Si": 0.75, "share_of_its_oxygens_on_Hf": 0.42}}, "Si_O_Si_bridges": 43, "oxygens_on_one_Si": 10, "O_O_bonds": 0}, "structure_from_the_learned_potentials": {"cell_angstrom": [10.5, 10.5, 28.0], "elements": "O O O Si O O Si O O Si Si Si O O Si Si O Si O Si O Si Si Si O O Si O Si O O O Si Si O O Si O O Si O O Si O O O O O O O O O O Si O Si Si O O Si O O O O O O O O Si O O O O O O O Hf Hf Hf Hf Hf Hf O Hf O Hf O O O O Hf O Hf O O O Hf O O Hf O O O O O O Hf Hf O O O O Hf Hf O O O O O O O O O O Hf O O O O O Hf Hf Hf Hf O Hf O Hf O O O O O Hf O Y Y O Po O O O O O Po", "tags": "10010000100000111011110111110010001010000100001011110011000110000111010121122221211111121222112222112211111121212121211121222121221122221212122111111111111", "positions_angstrom": [[5.756, 1.264, 15.121], [1.394, 6.51, 7.519], [8.62, 4.161, 5.262], [0.77, 6.191, 10.699], [8.257, 10.079, 8.801], [5.277, 7.773, 5.733], [3.845, 8.242, 6.301], [9.301, 0.424, 6.7], [5.354, 8.203, 10.302], [4.896, 7.31, 9.012], [1.675, 0.043, 8.887], [8.517, 4.153, 8.389], [9.757, 8.275, 7.433], [2.667, 0.768, 7.85], [8.753, 9.994, 10.351], [7.248, 3.681, 13.376], [9.05, 9.215, 13.398], [6.628, 7.547, 6.587], [4.167, 6.03, 9.708], [10.398, 9.605, 14.14], [4.26, 2.289, 10.253], [5.653, 8.127, 14.455], [4.367, 3.67, 6.304], [6.599, 8.131, 11.356], [10.112, 9.085, 10.597], [10.074, 5.894, 11.717], [8.512, 5.603, 11.276], [0.907, 10.184, 12.899], [2.022, 5.938, 6.136], [6.277, 7.185, 8.154], [9.49, 0.752, 11.172], [3.202, 4.806, 6.17], [3.911, 0.792, 6.839], [8.727, 9.536, 7.351], [6.518, 2.457, 9.773], [3.847, 7.892, 7.905], [0.408, 10.333, 11.372], [3.892, 2.138, 5.881], [4.679, 3.568, 7.894], [0.535, 7.675, 8.239], [0.061, 2.708, 6.43], [8.018, 4.866, 12.593], [7.195, 4.681, 5.932], [7.486, 8.92, 6.519], [1.434, 8.998, 8.483], [0.747, 5.16, 5.419], [5.76, 6.708, 15.213], [3.81, 9.864, 6.059], [10.486, 6.816, 9.467], [8.068, 2.344, 13.49], [7.61, 6.928, 11.026], [3.546, 2.811, 13.879], [7.202, 4.192, 7.47], [10.064, 4.243, 6.081], [7.454, 9.527, 11.214], [3.133, 5.887, 10.949], [5.148, 2.332, 8.822], [7.341, 6.294, 5.871], [0.371, 0.977, 8.686], [5.65, 2.299, 11.211], [1.782, 0.124, 10.518], [2.702, 7.331, 5.547], [9.688, 4.899, 7.532], [8.979, 2.593, 8.506], [5.714, 4.137, 5.454], [1.841, 4.94, 10.518], [5.886, 3.519, 12.32], [8.421, 4.78, 9.876], [9.943, 1.676, 7.554], [2.035, 7.193, 11.152], [5.21, 1.019, 7.835], [6.045, 8.046, 12.862], [9.893, 0.805, 22.738], [4.019, 8.549, 14.447], [9.873, 9.567, 19.045], [1.144, 3.198, 20.723], [2.896, 4.616, 21.204], [1.144, 1.953, 22.31], [8.149, 7.198, 22.314], [9.858, 5.594, 17.539], [6.396, 4.617, 21.203], [8.001, 2.861, 18.476], [10.04, 0.178, 15.263], [8.072, 8.182, 18.536], [8.128, 9.521, 17.099], [2.674, 0.307, 17.373], [4.598, 4.605, 16.91], [8.155, 8.447, 20.731], [1.112, 9.513, 17.187], [1.145, 5.726, 20.923], [9.896, 9.862, 21.216], [1.147, 8.447, 20.73], [1.062, 2.93, 18.599], [8.289, 6.771, 16.91], [9.899, 8.494, 22.693], [2.895, 8.496, 22.686], [8.145, 1.951, 22.308], [2.893, 3.248, 22.679], [2.866, 5.958, 15.151], [6.626, 5.586, 16.75], [9.894, 3.247, 22.684], [4.644, 0.477, 20.92], [6.136, 7.098, 18.139], [1.03, 1.52, 17.201], [6.456, 9.54, 19.098], [3.124, 7.164, 18.327], [4.692, 8.46, 18.648], [2.648, 5.558, 17.217], [4.647, 5.73, 20.915], [0.982, 6.763, 17.119], [6.392, 3.247, 22.674], [2.853, 4.452, 19.022], [2.893, 9.864, 21.213], [6.482, 0.261, 16.811], [2.9, 6.053, 22.732], [6.419, 4.351, 19.012], [8.147, 0.474, 20.924], [9.918, 4.346, 19.11], [9.806, 7.05, 18.95], [3.101, 1.959, 18.509], [2.894, 0.807, 22.735], [8.22, 4.279, 17.07], [1.143, 0.475, 20.925], [4.642, 3.204, 20.72], [6.394, 9.865, 21.212], [6.047, 1.878, 18.175], [6.396, 6.054, 22.731], [4.621, 9.883, 17.222], [8.151, 3.198, 20.722], [8.147, 5.727, 20.92], [9.843, 0.342, 17.304], [4.661, 3.288, 18.59], [4.643, 1.953, 22.304], [4.648, 7.2, 22.31], [9.896, 6.052, 22.736], [9.896, 4.613, 21.208], [5.838, 0.971, 12.094], [1.147, 7.199, 22.315], [2.874, 0.617, 15.47], [6.398, 8.496, 22.684], [2.849, 9.577, 19.13], [4.646, 8.452, 20.728], [6.392, 0.807, 22.733], [1.089, 8.185, 18.617], [1.038, 4.279, 17.083], [7.565, 0.297, 13.459], [4.517, 4.628, 14.179], [3.805, 5.727, 12.388], [2.4, 7.444, 13.809], [0.808, 8.328, 14.722], [6.61, 4.306, 14.748], [6.466, 9.372, 15.042], [8.142, 1.501, 16.919], [9.755, 1.856, 18.831], [4.085, 0.911, 13.945]]}, "structure_after_r2SCAN": {"cell_angstrom": [10.5, 10.5, 28.0], "elements": "O O O Si O O Si O O Si Si Si O O Si Si O Si O Si O Si Si Si O O Si O Si O O O Si Si O O Si O O Si O O Si O O O O O O O O O O Si O Si Si O O Si O O O O O O O O Si O O O O O O O Hf Hf Hf Hf Hf Hf O Hf O Hf O O O O Hf O Hf O O O Hf O O Hf O O O O O O Hf Hf O O O O Hf Hf O O O O O O O O O O Hf O O O O O Hf Hf Hf Hf O Hf O Hf O O O O O Hf O Y Y O Po O O O O O Po", "tags": "10010000100000111011110111110010001010000100001011110011000110000111010121122221211111121222112222112211111121212121211121222121221122221212122111111111111", "positions_angstrom": [[5.173, 1.339, 15.147], [1.394, 6.51, 7.519], [8.62, 4.161, 5.262], [0.684, 6.113, 10.579], [8.257, 10.079, 8.801], [5.277, 7.773, 5.733], [3.845, 8.242, 6.301], [9.301, 0.424, 6.7], [5.285, 8.218, 10.284], [4.896, 7.31, 9.012], [1.675, 0.043, 8.887], [8.517, 4.153, 8.389], [9.757, 8.275, 7.433], [2.667, 0.768, 7.85], [8.666, 9.977, 10.359], [7.011, 3.745, 13.304], [8.778, 9.06, 13.165], [6.628, 7.547, 6.587], [4.171, 5.995, 9.655], [10.09, 9.464, 13.961], [4.199, 2.248, 10.2], [5.25, 8.082, 14.25], [4.367, 3.67, 6.304], [6.543, 8.126, 11.328], [10.037, 9.07, 10.543], [10.034, 5.855, 11.671], [8.443, 5.616, 11.259], [0.715, 10.073, 12.845], [2.022, 5.938, 6.136], [6.277, 7.185, 8.154], [9.42, 0.745, 11.139], [3.202, 4.806, 6.17], [3.911, 0.792, 6.839], [8.727, 9.536, 7.351], [6.487, 2.427, 9.798], [3.847, 7.892, 7.905], [0.323, 10.322, 11.309], [3.892, 2.138, 5.881], [4.679, 3.568, 7.894], [0.535, 7.675, 8.239], [0.061, 2.708, 6.43], [7.879, 4.902, 12.564], [7.195, 4.681, 5.932], [7.486, 8.92, 6.519], [1.434, 8.998, 8.483], [0.747, 5.16, 5.419], [5.244, 6.736, 15.126], [3.81, 9.864, 6.059], [10.378, 6.788, 9.396], [7.808, 2.407, 13.513], [7.592, 6.961, 10.953], [3.2, 2.678, 13.517], [7.202, 4.192, 7.47], [10.064, 4.243, 6.081], [7.313, 9.556, 11.145], [3.048, 5.828, 10.807], [5.148, 2.332, 8.822], [7.341, 6.294, 5.871], [0.371, 0.977, 8.686], [5.552, 2.258, 11.196], [1.739, 0.108, 10.526], [2.702, 7.331, 5.547], [9.688, 4.899, 7.532], [8.979, 2.593, 8.506], [5.714, 4.137, 5.454], [1.759, 4.879, 10.357], [5.713, 3.549, 12.218], [8.382, 4.768, 9.873], [9.943, 1.676, 7.554], [1.96, 7.144, 10.947], [5.21, 1.019, 7.835], [5.915, 7.881, 12.774], [9.332, 0.701, 22.411], [3.627, 8.458, 13.998], [9.329, 9.458, 18.743], [0.582, 3.094, 20.395], [2.335, 4.512, 20.876], [0.582, 1.849, 21.983], [7.588, 7.094, 21.986], [9.337, 5.491, 17.238], [5.834, 4.513, 20.876], [7.491, 2.762, 18.196], [9.513, 0.092, 14.963], [7.546, 8.068, 18.243], [7.615, 9.4, 16.802], [2.125, 0.194, 17.009], [4.062, 4.455, 16.581], [7.594, 8.343, 20.403], [0.549, 9.413, 16.879], [0.584, 5.622, 20.596], [9.335, 9.758, 20.889], [0.586, 8.344, 20.403], [0.54, 2.823, 18.274], [7.76, 6.666, 16.645], [9.338, 8.39, 22.365], [2.334, 8.392, 22.359], [7.583, 1.847, 21.981], [2.332, 3.144, 22.351], [2.414, 5.84, 14.886], [6.122, 5.478, 16.577], [9.333, 3.143, 22.356], [4.083, 0.374, 20.592], [5.634, 7.015, 17.951], [0.486, 1.418, 16.88], [5.896, 9.496, 18.736], [2.595, 7.042, 18.016], [4.129, 8.339, 18.337], [2.11, 5.44, 16.911], [4.085, 5.626, 20.588], [0.463, 6.651, 16.82], [5.831, 3.143, 22.347], [2.312, 4.329, 18.702], [2.332, 9.76, 20.885], [5.933, 0.14, 16.704], [2.338, 5.949, 22.404], [5.87, 4.294, 18.65], [7.586, 0.37, 20.597], [9.385, 4.228, 18.793], [9.282, 6.941, 18.651], [2.583, 1.846, 18.132], [2.333, 0.704, 22.407], [7.724, 4.165, 16.799], [0.581, 0.372, 20.598], [4.081, 3.1, 20.392], [5.833, 9.761, 20.884], [5.56, 1.769, 18.032], [5.835, 5.95, 22.403], [4.047, 9.726, 16.89], [7.589, 3.094, 20.395], [7.586, 5.623, 20.592], [9.305, 0.246, 17.047], [4.121, 3.162, 18.274], [4.082, 1.85, 21.977], [4.086, 7.096, 21.982], [9.334, 5.948, 22.408], [9.335, 4.509, 20.88], [5.722, 0.972, 12.128], [0.585, 7.095, 21.987], [2.35, 0.501, 15.109], [5.836, 8.392, 22.356], [2.288, 9.47, 18.798], [4.085, 8.348, 20.4], [5.831, 0.703, 22.405], [0.557, 8.081, 18.304], [0.509, 4.166, 16.764], [7.448, 0.307, 13.55], [4.122, 4.469, 14.05], [3.577, 5.682, 12.3], [2.005, 7.316, 13.565], [0.48, 8.214, 14.563], [6.249, 4.395, 14.597], [5.94, 9.436, 14.793], [7.603, 1.385, 16.64], [9.233, 1.741, 18.543], [3.774, 0.813, 13.769]]}, "run_times": ["melt and quench of 2 cells with the learned potential PET-MAD, 64 runs (155 atoms): 2,011 to 4,575 s each on 4 vCPUs (AMD EPYC, Intel Xeon).", "r²SCAN relaxation, 128 runs (155 atoms): 317 to 1,698 s each on 16 vCPUs (AMD EPYC, Intel Xeon).", "HSE06 single point, 4 runs (155 atoms): 602 to 861 s each on 16 vCPUs (AMD EPYC)."]}